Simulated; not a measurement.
{"formula": "Sr5(BO3)3F", "space_group": "Pnma", "property": "orbital make-up of the electronic states", "method": {"name": "r²SCAN, with Löwdin's projections of the states", "program": "our DFT code", "known_error": "In our tests on 61 crystals, our DFT code and VASP agreed within 0.05 eV on a centre and 1 point on a share nine times in ten, but another choice of orbitals often changes a share by 10 to 60% of itself, and typically moves a centre by 0.1 eV, or by 0.3 for an early metal's d and 0.7 for a metal's p."}, "notes": ["Our DFT code projects the states on free atoms' orbitals, made orthogonal by Löwdin's method, and our own script averages over energy, so counts and shares are approximate.", "A shell's centre is the mean energy of the middle 80% of its filled states, over all its element's atoms, and its marks are the means around their 10% and 90% points. Its count includes its share of the bonds, so a formally empty shell has one too.", "What a shell has below the lowest energy that is counted, as in the 2s bands of N, O and F, is left out, so its count can be short.", "Energies are from the valence-band top, and states are counted down to −12 eV. A shell may have gaps between its marks, so its centre is a mean and needn't be a level. Weight in a distant band can pull a mark far out, and the centre too.", "The shares of the highest filled and the lowest empty state are means over any states that are degenerate with them. Those within 0.3 eV can differ, since a flatter band nearby can outweigh that state.", "The empty d shell of Sr is projected on for the shares, and not for the counts.", "The d shell of Sr is wide enough to take in part of the neighbours' states, so its weight in the filled states can be too high.", "The remaining notes are on the crystal's structure and ground state.", "The gap in r²SCAN is typically 20 to 30% too narrow, by our tests."], "caution": "Some of these results are doubtful; see the notes after them.", "values": {"filled_shells": {"B 2p": {"electrons_per_atom": 1.0, "centre_eV": -3.86, "lower_mark_eV": -4.4, "upper_mark_eV": -3.1}, "O 2p": {"electrons_per_atom": 5.1, "centre_eV": -2.21, "lower_mark_eV": -4.8, "upper_mark_eV": -0.4}, "F 2p": {"electrons_per_atom": 5.8, "centre_eV": -3.13, "lower_mark_eV": -3.6, "upper_mark_eV": -2.8}}, "shares_within_0.3_eV_of_the_valence_band_top_percent": {"O 2p": 93, "Sr 4d": 5, "the rest": 2}, "shares_within_0.3_eV_of_the_conduction_band_bottom_percent": {"Sr 4d": 15, "O 2p": 3, "B 2p": 1, "the rest": 81}, "shares_of_the_highest_filled_state_percent": {"O 2p": 96, "Sr 4d": 3, "the rest": 1}, "shares_of_the_lowest_empty_state_percent": {"Sr 4d": 13, "O 2p": 1, "B 2p": 1, "the rest": 85}}, "structure": {"cell": {"a": 7.23, "b": 14.07, "c": 9.818}, "sites": [["Sr", "4c", 0.2111, 0.25, 0.0195], ["Sr", "8d", 0.0288, 0.6126, 0.2532], ["Sr", "8d", 0.2483, 0.6199, 0.8741], ["B", "4c", 0.2179, 0.25, 0.6107], ["B", "8d", 0.1994, 0.0387, 0.0615], ["O", "4c", 0.0563, 0.25, 0.5373], ["O", "4c", 0.2153, 0.25, 0.7518], ["O", "4c", 0.3853, 0.25, 0.5447], ["O", "8d", 0.092, 0.0899, 0.1518], ["O", "8d", 0.219, 0.0449, 0.6041], ["O", "8d", 0.2231, 0.0694, 0.9286], ["F", "4c", 0.3656, 0.25, 0.2358]], "relaxed_in": "r²SCAN", "starting_structure": "a measured one from the Crystallography Open Database"}, "ground_state": {"method": "r²SCAN", "program": "our DFT code", "energy_above_hull_meV_per_atom": 3, "magnetic_order": "none"}, "notes_on_the_results": {"notes": ["The rest of the states lies in shells that aren't named, such as most elements' outer s, or in no orbital, as between the atoms. At the conduction-band bottom it is so large that the named shells are a poor description. Most metals' empty p shells aren't projected on, so their neighbours' counts and shares take in part of that weight."]}, "run_times": {"this_property": ["Our DFT code, r²SCAN single point with density of states, 2 runs (72 atoms, 36 k-points, 192-point k-mesh for the density of states): 4.6 to 5.9 min each on 16 vCPUs (AMD EPYC).", "Of these, the runs added for the analysis of the shells (methods run: r²SCAN) used 74 vCPU-minutes.", "Of these, the runs added for the analysis of the band edges (methods run: r²SCAN) used 95 vCPU-minutes.", "A calculation may also rest on runs that weren't added for it."]}}